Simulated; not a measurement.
{"formula": "Zn2Ge3O8", "space_group": "P4_332", "property": "dielectric response", "method": {"name": "r²SCAN perturbation theory, at 0 K", "program": "dft", "known_error": "In our tests against measurements, in r²SCAN, electronic permittivities of main-group and closed-shell compounds were typically 4% too high (65 crystals), and static ones under 20 were 4% off (85, mostly measured at room temperature)."}, "notes": ["The indices and the reflectance, at normal incidence, hold well below the gap and above the vibrations, and the polarisability is by Clausius and Mossotti's relation.", "Tensors have x along a and y in the plane of a and b, and a Born tensor is that of the atom at its site's listed position, with a row for each direction of the field. An element's sites are numbered in the structure's order.", "The listed frequencies are harmonic, at Γ and transverse, with each degenerate set given once. Stability away from Γ wasn't calculated.", "The remaining notes are on the crystal's structure and ground state.", "The gap in r²SCAN is typically 20 to 30% too narrow, by our tests."], "structure": {"cell": {"a": 8.217}, "sites": [["Zn", "8c", 0.0027, 0.0027, 0.0027], ["Ge", "12d", 0.125, 0.3714, 0.8786], ["O", "8c", 0.3877, 0.3877, 0.3877], ["O", "24e", 0.0986, 0.1394, 0.3959]], "relaxed_in": "r²SCAN", "starting_structure": "a calculated one from the Materials Project"}, "values": {"static_permittivity": 9.57, "electronic_permittivity": 3.69, "ionic_permittivity": 5.89, "refractive_index": 1.92, "principal_refractive_indices": [1.92, 1.92, 1.92], "birefringence": 0.0, "reflectance_below_the_gap": 0.099, "electronic_polarisability_Å3_per_formula_unit": 15.6, "static_permittivity_tensor": [[9.57, 0, 0], [0, 9.57, 0], [0, 0, 9.57]], "electronic_permittivity_tensor": [[3.69, 0, 0], [0, 3.69, 0], [0, 0, 3.69]], "born_charges_e": [{"site": "Zn", "mean": 2.26, "tensor": [[2.26, -0.19, -0.02], [-0.02, 2.26, -0.19], [-0.19, -0.02, 2.26]]}, {"site": "Ge", "mean": 3.82, "tensor": [[3.83, 0, 0], [-0.18, 3.81, 0.51], [-0.18, 0.51, 3.81]]}, {"site": "O1", "mean": -2.12, "tensor": [[-2.12, -0.03, 0], [0, -2.12, -0.03], [-0.03, 0, -2.12]]}, {"site": "O2", "mean": -1.96, "tensor": [[-2.3, -0.25, -0.04], [-0.31, -1.34, 0.19], [0.05, 0.23, -2.23]]}], "infrared_active_frequencies_cm-1": [126, 164, 170, 202, 207, 252, 291, 324, 340, 392, 429, 439, 539, 564, 583, 618, 701, 730, 767], "permittivity_that_each_adds": [0.09, 0.04, 0.12, 0.03, 0.73, 0.22, 0.09, 0.94, 0.82, 0.14, 0.75, 0.02, 1.0, 0.77, 0.03, 0.01, 0.0, 0.08, 0.01], "other_optical_frequencies_cm-1": [113, 114, 124, 145, 145, 161, 165, 166, 187, 190, 204, 238, 251, 252, 270, 284, 295, 310, 320, 328, 357, 395, 406, 411, 442, 443, 468, 485, 513, 526, 550, 572, 584, 605, 613, 622, 630, 662, 677, 723, 731, 745, 757, 770, 774], "highest_polar_longitudinal_frequency_cm-1": 778}, "ground_state": {"method": "r²SCAN", "program": "dft", "energy_above_hull_meV_per_atom": 5, "magnetic_order": "none"}, "notes_on_the_results": {"notes": ["Of the 5.89 that the ions add to the mean permittivity, 1.00 comes from the vibration at 539 cm⁻¹ (kinetic energy 88% O and 11% Ge), 0.94 from that at 324 cm⁻¹ (75% O and 18% Ge) and 0.82 from that at 340 cm⁻¹ (63% Ge and 32% O). The lowest vibration that adds 0.1 or more is at 170 cm⁻¹ (79% Zn and 17% Ge), and adds 0.12. The polar vibrations' mean frequency, weighted by what each adds and taken over inverse squares, is 324 cm⁻¹. That leaves out those under 164 cm⁻¹, which together add only 0.09.", "The lowest optical vibration's kinetic energy is 56% Zn, 33% Ge and 12% O, and the highest one's 98% O.", "The structure's symmetry forbids piezoelectricity."]}, "run_times": {"this_property": ["r²SCAN DFPT Γ-point phonons, permittivity and Born charges with their ground state (52 atoms, 3×3×3 k-mesh, 4×4×4 k-mesh for the field's response in a reduced basis): 14 min on 16 vCPUs (AMD EPYC)."]}}